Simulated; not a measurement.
{"formula": "MgGeF6·6H2O", "space_group": "P2_1/c", "property": "relaxed structure and formation energy", "method": {"name": "r²SCAN+rVV10", "program": "dft", "known_error": "On molecular and organic crystals with hydrogen in our tests, none with a Hubbard U, it put 14 formation energies 0.1 eV per atom below their measured enthalpies, and made volumes 5% too small, on average. Its competing phases and elements may have used any of our builds. Put on one zero, their energies agreed within 0.13 meV per atom in nine of ten, but about one magnetic run in fifty ended in another state."}, "notes": ["The hull is built from a list of measured and predicted phases of these elements, in the same method. Most of those were relaxed by a learned potential and then loosely by DFT, which in a few left the potential's cell as it was.", "The formation energy leaves out zero-point energy, which matters with so much hydrogen.", "The cohesive energy is relative to free atoms, and not to free molecules.", "A label such as O1 counts that element's sites, in the structure's order.", "Our list of phases has no other structure of this formula, so none was compared.", "In a crystal of molecules, the gap in r²SCAN+rVV10 was typically 35 to 45% narrower than by G₀W₀ in our tests."], "structure": {"cell": {"a": 6.423, "b": 9.378, "c": 8.456, "beta": 98.89}, "sites": [["Mg", "2a", 0, 0, 0], ["Ge", "2d", 0.5, 0, 0.5], ["O", "4e", 0.0565, 0.0484, 0.7756], ["O", "4e", 0.164, 0.1769, 0.0908], ["O", "4e", 0.2765, 0.6158, 0.5329], ["H", "4e", 0.0442, 0.5738, 0.8178], ["H", "4e", 0.1929, 0.0386, 0.7411], ["H", "4e", 0.2699, 0.7183, 0.5158], ["H", "4e", 0.2364, 0.1797, 0.2003], ["H", "4e", 0.2449, 0.235, 0.0271], ["H", "4e", 0.3839, 0.5996, 0.6252], ["F", "4e", 0.2539, 0.5958, 0.9765], ["F", "4e", 0.3682, 0.1539, 0.4027], ["F", "4e", 0.4489, 0.066, 0.6905]], "relaxed_in": "r²SCAN+rVV10", "before_relaxation": {"source": "a calculated one from the Materials Project", "space_group": "P2_1/c", "cell": {"a": 6.677, "b": 9.742, "c": 8.562, "beta": 100.3}, "sites": [["Mg", "2a", 0, 0, 0], ["Ge", "2d", 0.5, 0, 0.5], ["O", "4e", 0.0655, 0.031, 0.7741], ["O", "4e", 0.1838, 0.165, 0.0898], ["O", "4e", 0.249, 0.6297, 0.5573], ["H", "4e", 0.0362, 0.5592, 0.8175], ["H", "4e", 0.1988, 0.0281, 0.7411], ["H", "4e", 0.2496, 0.7283, 0.5339], ["H", "4e", 0.2523, 0.1698, 0.201], ["H", "4e", 0.2559, 0.2266, 0.0278], ["H", "4e", 0.3637, 0.6107, 0.6435], ["F", "4e", 0.2589, 0.5954, 0.9674], ["F", "4e", 0.3669, 0.1533, 0.4084], ["F", "4e", 0.4497, 0.0553, 0.6945]]}}, "values": {"formation_energy_eV_per_atom": -1.726, "energy_above_hull_meV_per_atom": 6, "cohesive_energy_eV_per_atom": 3.89, "band_gap_eV": 5.8, "gap_is_direct": true, "least_direct_gap_eV": 5.8, "density_g_per_cm3": 2.11, "volume_Å3_per_atom": 9.68, "magnetic_order": "none", "dimensions_of_bonding": 0, "is_polar": false, "nearest_neighbours_Å": {"O–H": 0.97, "H–F": 1.75, "Ge–F": 1.8, "Mg–O": 2.04}, "neighbours": {"Mg": "6 O (2 at 2.04, 2 at 2.05 and 2 at 2.06 Å) [MgO₆ octahedron]", "Ge": "6 F (4 at 1.80 and 2 at 1.81 Å) [GeF₆ octahedron]", "O1, O2 and O3": "2 H at 0.97 Å (107° apart) and 1 Mg at 2.04 to 2.06 Å", "H1, H2, H3, H4, H5 and H6": "1 O at 0.97 Å, facing 1 F at 1.75 to 1.80 Å (O–H···F 166 to 178°)", "F1, F2 and F3": "2 H at 1.75 to 1.80 Å (bonded to other atoms) and 1 Ge at 1.80 to 1.81 Å"}, "lowest_mixture_of_other_formulas": [{"formula": "(H3O)2GeF6·4H2O", "space_group": "P2_1/c", "share_of_atoms": 0.692, "formation_energy_eV_per_atom": -1.514, "structure_is_by_analogy": true}, {"formula": "H2O", "space_group": "R-3", "share_of_atoms": 0.154, "formation_energy_eV_per_atom": -1.067, "structure_is_from": "the Materials Project"}, {"formula": "MgF2", "space_group": "P4_2/mnm", "share_of_atoms": 0.115, "formation_energy_eV_per_atom": -3.872, "structure_is_from": "the Materials Project"}, {"formula": "GeO2", "space_group": "P4_2/mnm", "share_of_atoms": 0.038, "formation_energy_eV_per_atom": -1.903, "structure_is_from": "the Materials Project"}], "energy_above_that_mixture_meV_per_atom": 6}, "measured": ["Measured: volume 10.17 Å³/atom (diffraction)."], "notes_on_the_results": {"notes": ["DFT reaches this structure both by itself and after a learned potential has taken the relaxation's first steps. No distortion of lower symmetry was looked for, except any that an order of spins or orbitals brings, so the crystal may be unstable against one.", "The strongest bonds, judged by their lengths, form separate MgO₆H₁₂ and GeF₆ groups, and the shortest contact between those is H–F at 1.75 Å. Between atoms other than H it is O–F at 2.72 Å.", "The formation energy is relative to hcp Mg, diamond Ge, O₂ molecules, H₂ molecules and F₂ molecules.", "The relaxed crystal is itself among the listed phases, one from the Materials Project, and the Materials Project or the COD lists a sample in its space group.", "No moments survive from a start with parallel spins.", "The band gap is direct, at Γ."]}, "run_times": {"relaxation_and_ground_state": ["The learned potential PET-MAD, first guess at the structure, which DFT may not use (52 atoms): 27 s on 4 vCPUs (AMD EPYC).", "r²SCAN+rVV10 single point, 2 runs (52 atoms, 20 k-points, spin-polarised): 13 to 16 s each on 16 vCPUs (Intel Xeon).", "r²SCAN+rVV10 relaxation, 4 runs (52 atoms): from 14 s (12 k-points, 6 steps) to 32 s (84 k-points, 2 steps) on 16 vCPUs (Intel Xeon), summing to 84 s.", "r²SCAN+rVV10 single point with band energies, 2 runs (52 atoms, 24 k-points): 11 s (bands at 5 k-points) and 22 s (bands at 70 k-points) on 16 vCPUs (Intel Xeon).", "Together these used 41 vCPU-minutes."]}}